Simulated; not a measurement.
{"formula": "Ag4GeTe3", "space_group": "Cc", "property": "electric field gradients and quadrupole couplings", "method": {"name": "r²SCAN+rVV10", "program": "dft", "known_error": "In our tests on 74 crystals, 83 quadrupole couplings of various elements lay typically 10% from the measured ones, and within 25% four times in five, though small ones can be far off."}, "notes": ["The gradients are for atoms at rest. Vzz is the tensor's principal value of largest size. A coupling is the size of eQVzz/h, for the isotope's tabulated quadrupole moment Q (Stone, IAEA, INDC(NDS)-0833, 2021). A site's number counts its element's sites in the structure's order.", "Spin–orbit coupling is left out, which can move the gradients at and beside Te. In our tests it moved some heavy elements' by next to nothing, and Bi's in Bi₂Se₃ by over half.", "The remaining notes are on the crystal's structure and ground state.", "r²SCAN+rVV10 puts Cu's and Ag's filled d levels too high, so such a compound's gap is typically 0.6 to 1.1 eV too narrow, and can close."], "caution": "The crystal's structure or ground state is in some doubt; see the notes after the results.", "structure": {"cell": {"a": 12.791, "b": 7.196, "c": 8.959, "beta": 93.87}, "sites": [["Ag", "4a", 0, 0.1418, 0], ["Ag", "4a", -0.0002, 0.3263, 0.4339], ["Ag", "4a", 0.1186, 0.3488, 0.7925], ["Ag", "4a", 0.4102, 0.3475, 0.185], ["Ge", "4a", 0.2928, 0.2224, 0.4014], ["Te", "4a", 0.1002, 0.0463, 0.284], ["Te", "4a", 0.2215, 0.5061, 0.5564], ["Te", "4a", 0.3996, 0.0512, 0.6273]], "relaxed_in": "r²SCAN+rVV10", "starting_structure": "a calculated one from the Alexandria database"}, "values": {"sites": {"Ag1": {"Vzz_1e21_V_per_m2": 8.11, "asymmetry": 0.61}, "Ag2": {"Vzz_1e21_V_per_m2": -10.6, "asymmetry": 0.33}, "Ag3": {"Vzz_1e21_V_per_m2": 8.66, "asymmetry": 0.27}, "Ag4": {"Vzz_1e21_V_per_m2": -3.1, "asymmetry": 0.52}, "Ge": {"Vzz_1e21_V_per_m2": -6.35, "asymmetry": 0.77, "Vzz_axis": "at 39° to its shortest bond (to Te)", "isotope": "73Ge", "quadrupole_coupling_size_MHz": 30.1, "highest_NQR_line_MHz": 4.76}, "Te1": {"Vzz_1e21_V_per_m2": 26.4, "asymmetry": 0.23}, "Te2": {"Vzz_1e21_V_per_m2": -14.1, "asymmetry": 0.76}, "Te3": {"Vzz_1e21_V_per_m2": 20.4, "asymmetry": 0.43}}}, "ground_state": {"method": "r²SCAN+rVV10", "program": "dft", "energy_above_hull_meV_per_atom": 88, "magnetic_order": "none"}, "notes_on_the_results": {"notes": ["By Löwdin's projections, Ge's p orbital along the axis of Vzz holds 0.88 electrons, and the two across it 0.77 each on average. These counts move charge from anions to cations, so they compare only between sites with like neighbours, and to about 0.03 electron. In our tests an imbalance of under 0.2 electron followed the gradient poorly.", "The remaining notes are on the crystal's structure and ground state.", "The ground state's band edges weren't searched for again with spin–orbit coupling, so its gap with that may be too wide."]}, "run_times": {"this_property": ["r²SCAN+rVV10 single point with electric field gradients (16 atoms, 120 k-points): 37 s on 16 vCPUs (AMD EPYC).", "r²SCAN+rVV10 single point (16 atoms, 120 k-points): 42 s on 16 vCPUs (AMD EPYC).", "Together these used 21 vCPU-minutes."]}}